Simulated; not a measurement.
{"formula": "Y3RuSn3", "space_group": "C2/m", "property": "magnetic moments under pressure", "method": {"name": "r²SCAN, from cells of slightly less and more volume with the shape and atoms relaxed, at 0 K", "program": "dft", "known_error": "In our tests of r²SCAN on three strongly magnetic metals, the net moment's fall with pressure was within 12% of the measured one in two of them, but three times too small in YFe₂, and in 29 crystals whose d ln m/d ln V was 1 or more, another meta-GGA found no magnetic order in half, and typically differed by a factor of two in the rest."}, "notes": ["The values leave out spin–orbit coupling."], "caution": "The crystal's structure or ground state is in some doubt; see the notes after the results.", "structure": {"cell": {"a": 11.139, "b": 4.441, "c": 15.002, "beta": 108.68}, "sites": [["Y", "4i", 0.0216, 0, 0.3822], ["Y", "4i", 0.1009, 0, 0.9225], ["Y", "4i", 0.2361, 0, 0.2419], ["Ru", "4i", 0.2596, 0, 0.6163], ["Sn", "4i", 0.3506, 0, 0.4638], ["Sn", "4i", 0.3756, 0, 0.923], ["Sn", "4i", 0.4776, 0, 0.7652]], "relaxed_in": "r²SCAN", "starting_structure": "a calculated one from the Alexandria database"}, "values": {"log_moment_slope_with_log_volume": 3.5, "hydrostatic_bulk_modulus_GPa": 81.0}, "ground_state": {"method": "r²SCAN", "program": "dft", "energy_above_hull_meV_per_atom": 24, "magnetic_order": "ferromagnetic", "kind_of_order_is_decided_in_this_method": false}, "notes_on_the_results": {"notes": ["With 2% less and more volume (steps of 0.02 in ln V), and the shape and atoms relaxed, in the same magnetic order, the pressure changes by +1.69 and −1.55 GPa, which is a bulk modulus of 81.0 GPa. Each 1% of volume changes a by 0.33%, b by 0.33% and c by 0.36%, and the angles too.", "The integral of the spin density's size, which is 0.06 μB per atom, changes by −6.78% when squeezed and by +7.21% when stretched, so d ln m/d ln V is 3.50. The net moment changes by −0.025 and +0.027 μB per formula unit.", "The remaining notes are on the crystal's structure and ground state.", "The magnetic order is undecided, since the lowest states are too close to rank with confidence. DFT often gives a metal weak moments that the real one lacks, so this one's may not be real."]}, "run_times": {"this_property": ["r²SCAN relaxation in a fixed cell, 9 runs (14 atoms, 288 k-points, spin-polarised): from 1.8 min (4 steps) to 4.2 min (5 steps) on 16 vCPUs (Intel Xeon), summing to 27 min."]}}